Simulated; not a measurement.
{"material": "amorphous SiO₂/largely crystalline HfO₂ with an oxide layer of 50% Ca and 50% Mg, at 10.9×10¹⁴ cations/cm²", "family": "thinner and thicker dipole layers between amorphous silica and largely crystalline hafnia", "design": {"dopant": "Ca", "codopant": "Mg", "share": 50, "cations": 12}, "added_cations_1e14_per_cm2": {"Ca": 5.44, "Mg": 5.44}, "method": "Learned potentials made this structure. NEP89 quenched the two films, and PET-MAD relaxed them, and then, with every mass set to 25 u, melted the middle of the stack at 5000 K, held it at 3200 K for 4.5 ps, cooled it to 1400 K in 9 ps and then to 100 K, and relaxed it. r²SCAN at 500 eV (PAW, Γ point, dipole correction) then relaxed it for up to 12 steps, towards 0.12 eV/Å. Atoms tagged 0 stayed where the potentials put them, and those tagged 2 moved as one body. The undoped stacks' and crystalline oxides' values were calculated beforehand in the DFT code, with the same PAW files. A threshold shift is the vacuum step of a blank, which is the same stack with a layer of HfO₂, less this stack's. The blank's layer has as many cations as this one. What HSE06 adds to the blank is taken from a blank with eight. No cell was tested for whether bonds still join the silica to the hafnia.", "check_against_measurements": "At this dose the method failed its check. With La, Al and Y, mean shifts from the blank were 0.37 V off, where predicting no shift gives 0.29, though the three came out in the measured order. From the stack with no layer, which wasn't the check's zero, they were 0.20 V off. The measured values were interpolated or scaled from other doses, and the other elements and quantities are unchecked at this one. No measured shift was compared for Ca. Measured with Mg alone, in other stacks: −0.2 V (Ritzenthaler et al., ICICDT 2015) and −0.5 V (Sato et al., VLSI Symposium 2008), both at unknown doses.", "limits": "There is no silicon channel, gate metal or fixed charge, and the layer was put at the interface by hand. The potentials have no explicit long-range electrostatics. PET-MAD's energies favour large dipoles more than r²SCAN's do, so it probably exaggerates differences between layers. The slab's free faces can set its gap. The melt's height is fixed by an assumed volume for each oxide, which the added thickness mostly repeats.", "note": "This is one small glass. Its step scatters from glass to glass by 0.6 to 1.2 V, depending on the layer, so only the mean of many is a prediction. A state's shares are as the DFT code divides it among the atoms, and another division would give other shares.", "zero_of_the_shifts": "The blank only adds HfO₂ to HfO₂, which should shift nothing, yet its vacuum step lies 0.41 ± 0.05 V from that of the stack with no layer, for an unknown cause. So the zero of these shifts is unsure by about that much, and those from the blank were mostly more negative than the measured ones.", "threshold_shift_of_all_cells_V": {"mean": -1.0, "standard_error": 0.08, "cells": 127, "mean_from_the_stack_with_no_layer": -0.579}, "r2SCAN": {"vacuum_step_hafnia_less_silica_eV": -0.248, "slab_gap_eV": 4.16, "highest_filled_state_shares": {"Si": 0.01, "O": 0.94, "Hf": 0.04, "Mg": 0.0, "Ca": 0.01}, "lowest_empty_state_shares": {"Si": 0.25, "O": 0.64, "Hf": 0.0, "Mg": 0.04, "Ca": 0.06}, "threshold_shift_V": -1.595, "largest_force_left_eV_per_angstrom": 0.108, "dopants": {"Ca": {"effective_coordination_number": 4.84, "oxygen_bond_angstrom": 2.337, "share_of_its_oxygens_on_Si": 0.81, "share_of_its_oxygens_on_Hf": 0.23}, "Mg": {"effective_coordination_number": 4.11, "oxygen_bond_angstrom": 1.992, "share_of_its_oxygens_on_Si": 0.78, "share_of_its_oxygens_on_Hf": 0.35}}, "Si_O_Si_bridges": 37, "oxygens_on_one_Si": 22, "O_O_bonds": 0}, "structure_from_the_learned_potentials": {"cell_angstrom": [10.5, 10.5, 29.0], "elements": "Si O O O O Si O Si O O O O O O O O Si O O O O Si Si O Si Si Si Si O O O O O O O O O Si O O O Si Si O O O Si O Si Si Si Si O O Si O O O O O O O Si Si O O Si Si O Si O O Hf O O O Hf O O Hf O Hf Hf Hf O O O Hf Hf Hf O O O O O O O O O O O Hf O Hf Hf O O O Hf Hf O Hf O Hf O O O O O Hf Hf O O O O O Hf O O O O Hf Hf O Hf O O O O O O O Hf Hf O O O Mg O Ca Ca Ca Ca Ca O Mg Mg O O O O Ca Mg O O Mg O Mg", "tags": "111110011001101000000000011101110111111111001001100110110110101100000001212111111121211212121212122122221121111111212222212221112212211122221222111111111111111111111111", "positions_angstrom": [[10.204, 2.101, 13.104], [5.756, 4.275, 11.615], [7.261, 0.904, 11.231], [1.185, 1.655, 13.458], [4.162, 10.232, 10.4], [8.188, 0.898, 6.699], [1.486, 5.811, 5.05], [3.769, 2.796, 15.024], [1.855, 5.956, 12.336], [5.612, 6.841, 7.046], [10.018, 4.666, 8.309], [8.242, 4.739, 11.02], [8.148, 4.937, 13.676], [2.063, 1.444, 7.67], [8.741, 9.392, 10.338], [3.98, 1.221, 5.721], [5.26, 0.381, 6.292], [0.76, 6.857, 7.365], [5.217, 0.581, 7.893], [10.128, 4.132, 5.803], [8.543, 2.496, 7.026], [6.962, 6.324, 7.845], [1.515, 7.2, 5.959], [6.756, 0.891, 5.887], [4.861, 9.972, 9.001], [2.61, 5.789, 10.919], [9.13, 4.88, 12.432], [4.943, 8.531, 14.142], [9.312, 0.175, 5.725], [10.063, 3.524, 12.231], [6.643, 6.821, 11.492], [3.302, 4.344, 11.034], [3.102, 7.544, 6.173], [8.072, 9.406, 12.907], [4.282, 2.027, 11.852], [0.756, 6.3, 19.929], [6.246, 9.251, 9.581], [9.005, 1.603, 15.799], [1.646, 10.348, 9.802], [10.365, 1.669, 9.111], [6.506, 5.497, 9.202], [4.314, 3.603, 12.091], [1.259, 4.335, 5.763], [4.125, 8.691, 8.308], [3.512, 7.109, 10.625], [7.865, 5.227, 6.98], [2.407, 1.551, 6.04], [10.259, 0.574, 15.756], [0.815, 7.149, 12.732], [0.943, 5.465, 8.186], [9.067, 4.085, 7.058], [7.798, 9.166, 9.039], [5.494, 7.014, 14.193], [0.387, 9.993, 7.589], [8.416, 10.346, 11.676], [5.766, 9.417, 15.201], [1.448, 0.438, 5.344], [9.636, 0.951, 12.036], [5.16, 3.222, 15.77], [7.754, 7.709, 8.278], [7.549, 0.971, 15.513], [8.077, 10.421, 8.044], [6.708, 5.374, 10.848], [2.127, 7.966, 15.341], [0.643, 8.482, 5.406], [5.111, 9.277, 5.968], [0.287, 9.986, 5.966], [4.492, 8.036, 6.851], [2.027, 2.975, 5.306], [0.948, 0.635, 8.59], [1.867, 4.512, 7.266], [1.529, 5.788, 9.655], [8.46, 9.774, 22.412], [5.954, 6.125, 19.705], [4.579, 9.768, 23.898], [5.947, 3.003, 19.598], [10.23, 1.035, 19.756], [8.839, 8.041, 18.233], [0.819, 9.801, 20.07], [2.206, 6.343, 18.435], [9.858, 6.359, 12.473], [4.874, 8.034, 19.816], [0.626, 1.013, 23.509], [2.331, 9.809, 18.654], [7.345, 1.026, 22.128], [8.732, 6.42, 20.306], [0.764, 2.813, 19.836], [5.877, 1.02, 23.522], [7.484, 6.389, 18.381], [3.217, 6.259, 22.417], [5.976, 9.813, 20.209], [1.77, 9.761, 23.936], [8.826, 8.522, 15.533], [4.58, 6.262, 23.899], [3.427, 6.299, 20.248], [1.772, 6.258, 23.936], [2.495, 2.878, 16.12], [7.025, 6.274, 23.95], [1.775, 2.759, 23.935], [3.488, 9.795, 20.301], [4.63, 4.518, 21.934], [0.628, 8.011, 23.513], [4.626, 1.016, 21.937], [0.627, 4.511, 23.512], [2.193, 2.93, 18.291], [3.49, 8.089, 18.371], [4.583, 2.77, 23.891], [6.58, 0.949, 18.321], [7.468, 9.723, 18.815], [10.132, 7.997, 19.876], [5.089, 9.25, 12.67], [4.999, 1.114, 19.757], [3.605, 4.708, 18.144], [10.07, 4.534, 19.751], [9.872, 1.025, 21.925], [3.43, 2.763, 20.1], [9.877, 8.019, 21.929], [4.63, 8.01, 21.94], [9.83, 9.774, 23.883], [5.876, 4.521, 23.524], [8.463, 6.274, 22.417], [3.34, 8.475, 14.42], [7.348, 8.022, 22.132], [7.026, 2.772, 23.944], [7.022, 9.772, 23.941], [8.74, 9.723, 20.365], [4.712, 4.526, 19.839], [6.279, 8.182, 18.3], [2.099, 1.011, 22.12], [9.831, 6.269, 23.89], [1.271, 1.043, 18.166], [8.461, 2.775, 22.413], [3.216, 9.762, 22.419], [1.031, 4.601, 18.142], [10.075, 9.248, 16.784], [2.525, 6.733, 16.322], [9.874, 4.522, 21.928], [2.103, 8.009, 22.127], [7.347, 4.528, 22.133], [2.099, 4.51, 22.122], [0.898, 8.161, 18.152], [9.833, 2.77, 23.885], [5.878, 8.018, 23.526], [3.215, 2.762, 22.414], [6.712, 5.698, 16.721], [9.241, 0.125, 18.095], [9.274, 2.449, 14.378], [1.727, 0.973, 15.318], [1.091, 8.426, 11.822], [5.373, 0.814, 16.316], [8.836, 2.496, 10.266], [7.727, 7.168, 13.664], [2.388, 0.666, 11.796], [4.623, 5.682, 15.881], [1.624, 9.37, 16.077], [5.182, 8.033, 11.16], [7.672, 2.762, 18.613], [0.927, 7.464, 14.332], [8.803, 2.581, 20.218], [8.774, 2.688, 16.935], [3.838, 3.83, 13.678], [7.4, 3.938, 15.524], [2.142, 8.55, 10.197], [8.519, 4.65, 18.527], [3.836, 0.778, 18.148], [7.604, 9.78, 14.733], [3.694, 1.211, 14.691], [5.451, 0.5, 11.786]]}, "structure_after_r2SCAN": {"cell_angstrom": [10.5, 10.5, 29.0], "elements": "Si O O O O Si O Si O O O O O O O O Si O O O O Si Si O Si Si Si Si O O O O O O O O O Si O O O Si Si O O O Si O Si Si Si Si O O Si O O O O O O O Si Si O O Si Si O Si O O Hf O O O Hf O O Hf O Hf Hf Hf O O O Hf Hf Hf O O O O O O O O O O O Hf O Hf Hf O O O Hf Hf O Hf O Hf O O O O O Hf Hf O O O O O Hf O O O O Hf Hf O Hf O O O O O O O Hf Hf O O O Mg O Ca Ca Ca Ca Ca O Mg Mg O O O O Ca Mg O O Mg O Mg", "tags": "111110011001101000000000011101110111111111001001100110110110101100000001212111111121211212121212122122221121111111212222212221112212211122221222111111111111111111111111", "positions_angstrom": [[10.308, 2.226, 12.925], [5.874, 4.282, 11.542], [7.363, 0.973, 11.087], [1.278, 1.795, 13.332], [4.138, 10.177, 10.389], [8.188, 0.898, 6.699], [1.486, 5.811, 5.05], [3.861, 2.949, 14.828], [2.019, 6.011, 12.255], [5.612, 6.841, 7.046], [10.018, 4.666, 8.309], [8.35, 4.814, 10.88], [8.334, 5.098, 13.498], [2.063, 1.444, 7.67], [8.805, 9.398, 10.287], [3.98, 1.221, 5.721], [5.26, 0.381, 6.292], [0.76, 6.857, 7.365], [5.217, 0.581, 7.893], [10.128, 4.132, 5.803], [8.543, 2.496, 7.026], [6.962, 6.324, 7.845], [1.515, 7.2, 5.959], [6.756, 0.891, 5.887], [4.861, 9.972, 9.001], [2.722, 5.818, 10.814], [9.296, 5.006, 12.242], [5.062, 8.653, 14.027], [9.312, 0.175, 5.725], [10.209, 3.641, 12.038], [6.768, 6.849, 11.431], [3.422, 4.376, 10.851], [3.102, 7.544, 6.173], [8.2, 9.539, 12.823], [4.374, 2.047, 11.691], [0.95, 6.559, 19.719], [6.261, 9.277, 9.574], [9.091, 1.765, 15.59], [1.667, 10.413, 9.808], [10.331, 1.671, 9.011], [6.494, 5.496, 9.173], [4.401, 3.624, 11.918], [1.259, 4.335, 5.763], [4.125, 8.691, 8.308], [3.65, 7.109, 10.506], [7.865, 5.227, 6.98], [2.407, 1.551, 6.04], [10.341, 0.735, 15.512], [0.985, 7.231, 12.585], [0.943, 5.465, 8.186], [9.067, 4.085, 7.058], [7.817, 9.166, 9.029], [5.631, 7.148, 14.093], [0.387, 9.993, 7.589], [8.528, 10.44, 11.566], [5.814, 9.568, 15.108], [1.448, 0.438, 5.344], [9.748, 1.056, 11.877], [5.274, 3.378, 15.532], [7.754, 7.709, 8.278], [7.64, 1.108, 15.358], [8.077, 10.421, 8.044], [6.799, 5.401, 10.793], [2.249, 8.138, 15.125], [0.643, 8.482, 5.406], [5.111, 9.277, 5.968], [0.287, 9.986, 5.966], [4.492, 8.036, 6.851], [2.027, 2.975, 5.306], [0.948, 0.635, 8.59], [1.867, 4.512, 7.266], [1.57, 5.793, 9.627], [8.67, 10.05, 22.169], [6.153, 6.385, 19.479], [4.789, 10.043, 23.656], [6.146, 3.281, 19.372], [10.399, 1.273, 19.501], [9.02, 8.284, 18.014], [1.016, 10.069, 19.837], [2.386, 6.592, 18.234], [10.032, 6.479, 12.233], [5.064, 8.297, 19.574], [0.835, 1.288, 23.266], [2.506, 10.071, 18.433], [7.555, 1.301, 21.886], [8.919, 6.687, 20.062], [0.969, 3.03, 19.588], [6.086, 1.296, 23.28], [7.675, 6.628, 18.161], [3.427, 6.534, 22.175], [6.17, 10.071, 19.982], [1.98, 10.036, 23.694], [8.927, 8.654, 15.368], [4.789, 6.538, 23.657], [3.628, 6.57, 20.003], [1.982, 6.533, 23.694], [2.619, 3.116, 15.921], [7.234, 6.55, 23.708], [1.984, 3.035, 23.693], [3.694, 10.075, 20.053], [4.839, 4.794, 21.692], [0.837, 8.287, 23.271], [4.835, 1.291, 21.694], [0.836, 4.786, 23.27], [2.398, 3.153, 18.088], [3.674, 8.363, 18.133], [4.792, 3.046, 23.649], [6.746, 1.213, 18.108], [7.638, 9.981, 18.588], [10.315, 8.249, 19.65], [5.298, 9.33, 12.557], [5.193, 1.386, 19.54], [3.807, 4.959, 17.907], [10.287, 4.776, 19.515], [10.082, 1.3, 21.682], [3.632, 3.042, 19.882], [10.086, 8.295, 21.687], [4.839, 8.286, 21.697], [10.039, 10.05, 23.64], [6.086, 4.796, 23.282], [8.672, 6.55, 22.175], [3.437, 8.612, 14.15], [7.557, 8.298, 21.89], [7.235, 3.047, 23.702], [7.232, 10.047, 23.699], [8.938, 10.004, 20.12], [4.911, 4.794, 19.609], [6.467, 8.432, 18.066], [2.308, 1.286, 21.878], [10.041, 6.544, 23.648], [1.426, 1.274, 17.858], [8.67, 3.05, 22.171], [3.425, 10.037, 22.177], [1.239, 4.847, 17.94], [10.214, 9.426, 16.557], [2.687, 6.947, 16.128], [10.084, 4.798, 21.686], [2.313, 8.285, 21.885], [7.557, 4.803, 21.891], [2.309, 4.786, 21.88], [1.078, 8.409, 17.938], [10.043, 3.046, 23.642], [6.088, 8.293, 23.284], [3.425, 3.038, 22.172], [6.862, 5.846, 16.555], [9.405, 0.353, 17.84], [9.308, 2.574, 14.141], [1.807, 1.18, 15.234], [1.336, 8.509, 11.709], [5.48, 1.018, 16.141], [8.866, 2.582, 10.163], [7.895, 7.302, 13.547], [2.47, 0.598, 11.856], [4.758, 5.803, 15.772], [1.743, 9.551, 15.813], [5.291, 8.017, 11.142], [7.853, 3.037, 18.383], [1.027, 7.569, 14.18], [9.006, 2.839, 19.963], [8.9, 2.902, 16.683], [3.884, 3.912, 13.46], [7.515, 4.109, 15.297], [2.404, 8.666, 10.102], [8.751, 4.907, 18.285], [3.98, 1.108, 17.948], [7.664, 9.899, 14.625], [3.761, 1.353, 14.545], [5.564, 0.551, 11.67]]}, "run_times": ["melt and quench of 2 cells with the learned potential PET-MAD, 64 runs (168 atoms): 3,122 to 6,261 s each on 4 vCPUs (AMD EPYC, Intel Xeon).", "r²SCAN relaxation, 127 runs (168 atoms): 114 to 1,164 s each on 16 vCPUs (AMD EPYC, Intel Xeon).", "HSE06 single point, 4 runs (168 atoms): 612 to 856 s each on 16 vCPUs (AMD EPYC, Intel Xeon)."]}